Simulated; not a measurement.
{"formula": "TiGe2O6", "space_group": "C2/c", "property": "point defect", "of": {"defect": "interstitial Ti"}, "method": {"name": "r²SCAN supercell at one k-point, searched from several starting structures in PBEsol, corrected for its size, and set against HSE06's band edges", "program": "VASP 6.6.1, with our DFT code for the band edges and the permittivity, and pydefect 0.10.1 for the correction", "known_error": "This sort of defect wasn't checked systematically, but donors' levels deeper than 0.1 eV were 0.4 eV from measured ones on average, and anion vacancies' 0.6 eV; formation energies were 0.5 eV off for Schottky and Frenkel pairs, nearly all in halides, and a like calculation of neutral oxygen vacancies was 0.8 eV off."}, "notes": ["Charges from +4 to +2 were calculated, in a supercell of 72 atoms whose images lie 10.0 Å apart. There, at one mean-value k-point, away from Γ, VASP relaxed eight defect structures with PBEsol, and then, with r²SCAN, the best at each charge that the defect held. A relaxation stops, often at its first step in the second functional, once it is predicted to gain under 4 meV more in the first or 8 meV in the second, and that gain is counted. One that runs out of steps may have up to 50 meV left. The size correction (after Kumagai and Oba) uses a static permittivity of 9.3 to 13.0 by axis.", "The remaining notes are on the crystal's structure and ground state.", "In a wide-gap oxide of Ti, V, Nb, Ta, Mo or W, the gap in r²SCAN is typically 0 to 15% below the measured edge of absorption, by our tests."], "caution": "Some of these results are doubtful; see the notes after them.", "structure": {"cell": {"a": 9.968, "b": 8.89, "c": 5.554, "beta": 109.84}, "sites": [["Ti", "4e", 0, 0.1019, 0.25], ["Ge", "8f", 0.2049, 0.4139, 0.2571], ["O", "8f", 0.1075, 0.0681, 0.6252], ["O", "8f", 0.1346, 0.4768, 0.9442], ["O", "8f", 0.1418, 0.23, 0.2448]], "relaxed_in": "r²SCAN", "starting_structure": "a calculated one from the Alexandria database"}, "values": {"host_band_gap_eV": 5.13, "stable_charges": [4, 3, 2, 1], "further_charges_may_be_stable": true, "transition_levels": [{"charges": "+4/+3", "above_valence_band_eV": 2.1, "below_conduction_band_eV": 3.03}, {"charges": "+3/+2", "above_valence_band_eV": 3.73, "below_conduction_band_eV": 1.4}, {"charges": "+2/+1", "above_valence_band_eV": null, "below_conduction_band_eV": null}], "formation_energy_with_fermi_level_at_valence_band_top_eV": {"+4": -10.08, "+3": -7.98, "+2": -4.25, "+1": null}, "formation_energy_with_fermi_level_in_mid_gap_eV": -0.29, "growth_for_these_energies": {"favours_the_defect": "most", "chemical_potentials_from_elements_at_0_K_eV": {"Ti": -4.53}, "in_equilibrium_with": ["the phases into which the crystal would decompose, in its place", "elemental Ge", "solid GeO₂ from the Materials Project", "solid TiO₂ from the Materials Project"]}, "opposite_growth": {"chemical_potentials_from_elements_at_0_K_eV": {"Ti": -7.78}, "in_equilibrium_with": ["the phases into which the crystal would decompose, in its place", "O₂ gas at 1000 K and 1 bar", "solid TiO₂ from the Materials Project"], "adds_to_formation_energy_eV": 3.25}, "unpaired_electrons": {"+4": 0, "+3": 1, "+2": 0}, "capture_of_a_carrier": {"charge_before": 4, "captures": "electron", "zero_phonon_line_eV": 3.03, "relaxation_energy_eV": 0.83, "mean_phonon_energy_meV": 66, "huang_rhys_factor": 12.7, "classical_barrier_to_nonradiative_capture_eV": 1.44, "emission_peak_if_radiative_eV": 2.19, "emission_width_at_300_K_eV": 0.6}}, "ground_state": {"method": "r²SCAN", "program": "our DFT code", "energy_above_hull_meV_per_atom": 51, "magnetic_order": "none"}, "notes_on_the_results": {"notes": ["Aligned by the mean electrostatic potential, HSE06's valence-band top lies 0.80 eV below r²SCAN's, and its conduction-band bottom 0.53 eV above r²SCAN's, whose gap is 3.80 eV with the supercell's settings. Unless it is said below, a deep level stays put while those edges move, so its depth changes by that edge's shift.", "The level (+2/+1) isn't settled: at a charge of +1, its electron might trap itself in so polar a crystal, and no distortion that would trap it was calculated. It isn't known whether the defect can turn negative.", "At a charge of +4, it has 6 O at 1.94 to 2.15 Å. At a charge of +3, with one unpaired electron and 78% of the atoms' spin on one Ti, it has 6 O at 2.01 to 2.19 Å. At a charge of +2, it has 6 O at 1.96 to 2.29 Å.", "These energies put the crystal 51 meV per atom above its competing phases of other formulas, so it is taken as level with them, which narrows the chemical potentials' range or fixes them. From its element at 0 K, whatever else that would form, it costs 4.52 eV less.", "At a charge of +4 the defect can capture an electron from the conduction-band bottom, which frees 3.03 eV. The atoms then move, by 2.6 amu^½ Å in mass-weighted distance, and give 0.83 eV to phonons, so the emission peaks at 2.19 eV. Of that relaxation, 0.28 eV is the correction for the cell's size, mostly for the ions' polarisation beyond it. The motion and its forces are only those within the cell. By the forces that set off that motion, the phonons' mean energy is 66 meV, and so the Huang–Rhys factor is 13. That makes the band 0.55 eV wide at half its height in the cold, and 0.60 eV at 300 K. The two states' parabolas cross 1.4 eV up, which is the classical barrier to capture without light. Any error in HSE06's gap passes into these energies. Stiff modes rule the phonons' mean energy, so the Huang–Rhys factor is a lower bound. The electron is taken from its band's edge, though by this method it first traps itself in this crystal, by 0.65 eV, which would lower the zero-phonon line by as much. In our tests in GaN, this method's emission peaks were 0.15 to 0.9 eV too low.", "At a charge of +3 and +2 at least one starting structure didn't settle, or rearranged the whole cell, and is left out. Where Ti has a partly filled d or f shell, its levels are less sure, since r²SCAN misplaces such a shell.", "These further numbers aren't settled. With a calculated band mass of 2 free-electron masses, a hydrogen-like model would bind the electron at a charge of +1 by roughly 0.99 eV, though it doesn't hold for so tight an orbit.", "Whether a charge more negative than +1 is stable isn't known, since that turns on an energy that this method can't give.", "These numbers aren't settled, and are only for information. With the Fermi level at the valence-band top, the formation energy came out at 0.62 eV or less at a charge of +1 and 5.52 eV or less at 0. A bound isn't a run's energy, but that of the next charge with a weakly bound carrier added.", "O₂ is taken as no richer than at 1000 K and 1 bar, and all else is at 0 K. With the Fermi level less than 2.66 eV above the valence-band top its energy is below zero, so it would form until it had pushed the Fermi level back. No growth is in equilibrium with so unstable a crystal. Its own atoms' chemical potentials are on average 0.05 eV higher than those that are used, and one element's may be many times that, which would shift the formation energies, but not the levels.", "The size correction reaches 3.2 eV, so the energy at a charge of +4 and +3 is less sure. Each charge's spin was chosen at a k-point that splits degenerate levels, and in PBEsol unless another came close there, so a higher one may be the true one. Only its likeliest places were calculated, so a lower one may have been missed. Only the nearest neighbours are listed, so longer bonds may be left out. In such a compound of Ti, HSE06's gap may be too wide as well as too narrow, and the levels' depths err with it. The edges' error also passes into the formation energies of charged states, and of those with a shallow or localised carrier."]}, "run_times": {"this_property": ["Our DFT code, r²SCAN single point (18 atoms, 36 k-points): 8 s on 4 vCPUs (AMD EPYC).", "Our DFT code, HSE06 single point with band energies (18 atoms, 30 k-points, bands at 3 k-points): 69 s on 16 vCPUs (AMD EPYC).", "Our DFT code, r²SCAN single point with band energies (18 atoms, 90 k-points, bands at 4 k-points): 14 s on 4 vCPUs (AMD EPYC).", "Our DFT code, r²SCAN DFPT Γ-point phonons, permittivity and Born charges with their ground state (18 atoms, 36 k-points, further k-points of its own for the field's response): 34 s on 16 vCPUs (AMD EPYC).", "pydefect, finite-size charge corrections, 13 runs: 2 to 3 s each on 4 vCPUs (AMD EPYC), summing to 27 s.", "Its runs, timed or not, include those on the perfect crystal, and any on an element, but not those behind its hull of competing phases."]}}